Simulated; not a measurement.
{"formula": "SrCaInGa", "space_group": "F-43m", "property": "orbital make-up of the electronic states", "method": {"name": "r²SCAN, with Löwdin's projections of the states", "program": "our DFT code", "known_error": "In our tests on 61 crystals, our DFT code and VASP agreed within 0.05 eV on a centre and 1 point on a share nine times in ten, but another choice of orbitals often changes a share by 10 to 60% of itself, and typically moves a centre by 0.1 eV, or by 0.3 for an early metal's d and 0.7 for a metal's p."}, "notes": ["Our DFT code projects the states on free atoms' orbitals, made orthogonal by Löwdin's method, and our own script averages over energy, so counts and shares are approximate.", "A shell's centre is the mean energy of the middle 80% of its filled states, over all its element's atoms, and its marks are the means around their 10% and 90% points. Its count includes its share of the bonds, so a formally empty shell has one too.", "Energies are from the Fermi level, and states are counted down to −17 eV. A shell may have gaps between its marks, so its centre is a mean and needn't be a level. Weight in a distant band can pull a mark far out, and the centre too.", "Densities of states are of both spins, and are converged to about 5%, except beside narrow peaks and in dips. Those at the Fermi level are averaged over about 0.1 eV, so beside a steep edge they take in its tail.", "The rest of the states lies in shells that aren't named, such as most elements' outer s, or in no orbital, as between the atoms. Most metals' empty p shells aren't projected on, so their neighbours' counts and shares take in part of that weight.", "The empty d shells of Sr and Ca are projected on for the shares, and not for the counts.", "The d shells of Sr and Ca are wide enough to take in part of the neighbours' states, so their weight at the Fermi level can be too high.", "These states are calculated without spin–orbit coupling, which would split In 5p."], "values": {"filled_shells": {"In 5s": {"electrons_per_atom": 1.6, "centre_eV": -5.26, "lower_mark_eV": -6.5, "upper_mark_eV": -3.0}, "In 5p": {"electrons_per_atom": 2.7, "centre_eV": -1.32, "lower_mark_eV": -3.7, "upper_mark_eV": -0.3}, "Ga 4s": {"electrons_per_atom": 1.7, "centre_eV": -5.71, "lower_mark_eV": -6.7, "upper_mark_eV": -3.0}, "Ga 4p": {"electrons_per_atom": 2.6, "centre_eV": -1.33, "lower_mark_eV": -3.6, "upper_mark_eV": -0.4}}, "states_at_the_fermi_level_per_eV_per_atom": 0.47, "mean_states_per_eV_per_atom_in_ranges_from_the_fermi_level": {"−1.5 to 0 eV": 0.69, "−0.3 to 0 eV": 0.43, "0 to 0.3 eV": 0.43, "0 to 1.5 eV": 0.49}, "shares_at_the_fermi_level_percent": {"In 5p": 31, "Ga 4p": 26, "Ca 3d": 19, "Sr 4d": 15, "Ga 4s": 4, "In 5s": 2, "the rest": 4}, "states_at_the_fermi_level_per_eV_per_atom_of_its_element": {"Sr 4d": 0.28, "Ca 3d": 0.35, "In 5s": 0.033, "In 5p": 0.58, "Ga 4s": 0.075, "Ga 4p": 0.48}}, "structure": {"cell": {"a": 7.735}, "sites": [["Sr", "4a", 0, 0, 0], ["Ca", "4b", 0.5, 0.5, 0.5], ["In", "4c", 0.25, 0.25, 0.25], ["Ga", "4d", 0.75, 0.75, 0.75]], "relaxed_in": "r²SCAN", "starting_structure": "a calculated one from the Alexandria database"}, "ground_state": {"method": "r²SCAN", "program": "our DFT code", "energy_above_hull_meV_per_atom": 80, "magnetic_order": "none"}, "notes_on_the_results": {"notes": ["Within 1.5 eV of the Fermi level the density of states, per eV and atom and averaged over about 0.1 eV, is highest (1.12) at −1.40 eV. It stays above half of that from −1.63 to −0.33 eV, which reaches beyond those 1.5 eV. Within 1.5 eV of the Fermi level it is lowest (0.40) at −0.10 eV."]}, "run_times": {"this_property": ["Our DFT code, r²SCAN single point with density of states, 2 runs (4 atoms, 8×8×8 k-mesh, 15×15×15 k-mesh for the density of states): 20 to 28 s each on 4 vCPUs (Intel Xeon).", "Of these, the runs added for the analysis of the shells (methods run: r²SCAN) used 80 vCPU-seconds.", "Of these, the runs added for the analysis of the Fermi level (methods run: r²SCAN) used 1.9 vCPU-minutes.", "A calculation may also rest on runs that weren't added for it."]}}